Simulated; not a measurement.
{"formula": "GdYO3", "space_group": "Pnma", "property": "relaxed structure and formation energy", "method": {"name": "r²SCAN", "program": "dft", "known_error": "On oxides and halides in our tests, it missed measured formation enthalpies by 0.07 eV per atom and volumes by 1% on average. Its competing phases and elements may have used any of our builds. Put on one zero, their energies agreed within 0.13 meV per atom in nine of ten, but about one magnetic run in fifty ended in another state."}, "notes": ["A learned potential took the relaxation's first steps, and DFT finished it. No distortion of lower symmetry was looked for, except any that an order of spins or orbitals brings, so the crystal may be unstable against one.", "The hull is built from a list of measured and predicted phases of these elements, in the same method. Most of those were relaxed by a learned potential and then loosely by DFT, which in a few left the potential's cell as it was.", "In our tests the cohesive energies of 22 transition metals missed by 0.4 eV per atom on average, and a compound carries its elements' errors in proportion.", "A label such as O1 counts that element's sites, in the structure's order.", "The formation energy is relative to ferromagnetic hcp Gd, hcp Y (ferromagnetic in r²SCAN, unlike the real metal; the moments lower that metal by about 40 meV per Y atom) and O₂ molecules.", "The gap in r²SCAN is typically 20 to 30% too narrow, by our tests.", "r²SCAN can choose the wrong magnetic order, or give one to a crystal that really has none."], "structure": {"cell": {"a": 5.955, "b": 8.471, "c": 5.694}, "sites": [["Gd", "4c", 0.0531, 0.25, 0.4785], ["Y", "4a", 0, 0, 0], ["O", "4c", 0.4221, 0.25, 0.6492], ["O", "8d", 0.1911, 0.5802, 0.688]], "relaxed_in": "r²SCAN", "before_relaxation": {"source": "a guess, made by putting other elements into another crystal's structure, and relaxing or resizing it with learned potentials", "space_group": "Pnma", "cell": {"a": 5.959, "b": 8.389, "c": 5.723}, "sites": [["Gd", "4c", 0.0525, 0.25, 0.4826], ["Y", "4a", 0, 0, 0], ["O", "4c", 0.421, 0.25, 0.6485], ["O", "8d", 0.1876, 0.5771, 0.6846]]}}, "values": {"formation_energy_eV_per_atom": -3.72, "energy_above_hull_meV_per_atom": 76, "cohesive_energy_eV_per_atom": 7.05, "band_gap_eV": 4.73, "gap_is_direct": false, "least_direct_gap_eV": 4.79, "density_g_per_cm3": 6.8, "volume_Å3_per_atom": 14.36, "magnetic_order": "antiferromagnetic", "kind_of_order_is_decided_in_this_method": true, "net_moment_μB_per_formula_unit": 0.0, "dimensions_of_bonding": 3, "is_polar": false, "nearest_neighbours_Å": {"Y–O": 2.22, "Gd–O": 2.25}, "neighbours": {"Gd": "8 O (6 at 2.25 to 2.67 and 2 at 3.15 Å) [1 more O at 3.66 Å]", "Y": "6 O (2 at 2.22, 2 at 2.23 and 2 at 2.33 Å) [YO₆ octahedron, angles 85 to 95°]", "O1": "2 Gd at 2.26 and 2.40 Å and 2 Y at 2.33 Å", "O2": "2 Y at 2.22 and 2.23 Å and 3 Gd (1 at 2.25, 1 at 2.67 and 1 at 3.15 Å)"}, "shortest_distances_of_other_pairs_Å": {"Gd–Y": 3.4, "Gd–Gd": 3.95}, "lowest_mixture_of_other_formulas": [{"formula": "Gd2O3", "space_group": "Ia-3", "share_of_atoms": 0.5, "formation_energy_eV_per_atom": -3.722, "structure_is_from": "the Materials Project"}, {"formula": "Y2O3", "space_group": "Ia-3", "share_of_atoms": 0.5, "formation_energy_eV_per_atom": -3.871, "structure_is_from": "the Materials Project"}], "energy_above_that_mixture_meV_per_atom": 76}, "notes_on_the_results": {"notes": ["Through its 8 O, Gd shares faces with 2 Y, edges with 4 Gd and 4 Y, and corners with 6 Gd and 2 Y. Through its 6 O, Y shares faces with 2 Gd, edges with 4 Gd, and corners with 2 Gd and 6 Y (Y–O–Y 131 to 136°).", "Another structure of this formula, one built by analogy with a form of GdErO₃, in space group C2, lies 73 meV per atom below the crystal. That structure has a formation energy of −3.793 eV per atom and 15.3 Å³ per atom, and is listed with 40 atoms in its primitive cell. On its own mesh of k-points, that structure's gap is 4.2 eV in r²SCAN (a full calculation may find another magnetic order, and a gap that differs by about 1 eV).", "The relaxed crystal is itself among the listed phases, one built by analogy.", "The band gap is indirect, from Γ to the zone-boundary point k = (0.5, 0.5, 0.5). The least direct gap lies at Γ. Here k is in the reciprocal axes of the conventional cell."]}, "run_times": {"relaxation_and_ground_state": ["The learned potential PET-OMat, first guess at the structure, which DFT may not use (20 atoms): 9 s on 4 vCPUs (AMD EPYC).", "r²SCAN single point, 7 runs (20 atoms, spin-polarised): from 18 s to 34 s (both of those: 36 k-points, light settings) on 4 vCPUs (AMD EPYC), summing to 2.6 min.", "r²SCAN single point, 12 runs (spin-polarised): from 14 s (40 atoms, 18 k-points, light settings) to 40 s (20 atoms, 150 k-points) on 16 vCPUs (AMD EPYC), summing to 3.9 min.", "r²SCAN relaxation (20 atoms, 36 k-points, spin-polarised, 6 steps): 16 s on 16 vCPUs (AMD EPYC).", "r²SCAN single point with band energies, 2 runs (20 atoms, 150 k-points, spin-polarised): 36 s (bands at 25 k-points) and 57 s (bands at 72 k-points) on 16 vCPUs (AMD EPYC).", "Together these used 1.7 vCPU-hours."]}}